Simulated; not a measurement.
{"property": "hyperfine couplings of a paramagnetic defect, as ESR and ENDOR would see them", "host": "wurtzite GaN", "formula": "GaN", "defect": "Ge on a site of Ga next to a vacancy of Ga", "symbol": "Ge_Ga–v_Ga", "charge": 0, "spin_S": "1", "method": "Every coupling is calculated by DFT, and not measured, in the plane-wave PAW program VASP 6.6.1 (a patched build), with the tensors as in Szász, Hornos, Marsman and Gali (Phys. Rev. B 88, 075202). Each is under its method's name: the screened hybrid HSE06; DD-PBE0, an unscreened hybrid with a share of 1/ε∞ = 0.184 of exact exchange (with ε∞ from r²SCAN in our DFT code); the meta-GGA r²SCAN; or the GGA PBEsol. With less exact exchange a trapped carrier tends to spread further. The cell has 156 sites, on r²SCAN's lattice from our DFT code, with the Γ point alone, a cutoff of 405 eV and the PAW files Ga_d_GW, Ge_d_GW and N. The starting structure and the spin came from an earlier search over sites, shapes and spins, in r²SCAN and HSE06 in our DFT code. HSE06 relaxed it at that spin, aiming at forces under 0.05 eV/Å. Each method was then made self-consistent at that one structure and spin, from HSE06's orbitals. To show the one k-point's error, which is probably smaller in the hybrids, PBEsol was also run on a 2×2×2 Monkhorst–Pack mesh. The contact term includes VASP's perturbative term for the core's polarisation at N, which VASP finds with a GGA's potential in every method. It leaves out the frozen core's polarisation at Ga and Ge. No zero-field splitting is given, since this method can't give one for spins on heavier atoms or on separate anions. The calculation is scalar-relativistic, with no spin–orbit coupling, and so has no g shift and no orbital term. It has no vibrations either. Nuclear spins, moments and abundances are from EasySpin's table, after Stone (IAEA INDC(NDS)-0658 and 0650).", "lab_check": "For nuclei other than transition-metal guests' own, the method passed its check against 73 measured couplings of 45 centres: HSE06's median error in a coupling's size was 7%, with 65 within 30%. DD-PBE0's was 7%, r²SCAN's 10% and PBEsol's 19%. HSE06's median error in 16 measured quadrupole couplings' sizes was 8%, and 58 of 71 centres had the point group of their source's model. Signs weren't checked, and many of the measured values were read from abstracts or from others' tables. Another 8 measured centres have no finished calculation.", "known_error": "In tests in HSE06 on a few centres, the largest coupling of the atom with the most spin changed by up to 7% in a cell twice as large (5 centres, in SiC, AlN, Si₃N₄ and HfO₂), by up to 3% with a higher cutoff and finer grids (9 centres), and by under 1% when relaxed further (10). In the first two of those tests, weaker couplings changed by up to 11% and 6%. All of those were at the Γ point. For five more centres in smaller cells of InGaZnO₄, In₂O₃ and ZnO, three of them at a mean-value point, the higher cutoff and finer grids changed none by over 4%. In narrower gaps the spin reaches further, and the errors are larger: for Se⁺ in Si, in PBEsol, 512 sites on a mesh changed the nearest Si's coupling by about 20%, and a weaker one by over a factor of two. Each PAW file was tested on a few small radicals or free ions, against all-electron X2C in PySCF in the same functional, with the coupling's operator by our own code. Each isotope below has VASP's error in a for the worst test with s-like spin, and for the worst with pure p or d spin, whose a comes from polarisation alone, where there was such a test. Those errors are percentages of the all-electron HSE06 value, and a positive one lies on the side away from zero. With p or d spin, much of r²SCAN's and PBEsol's difference from HSE06 in a is this error in the core's treatment, so b and the atoms' spins compare the functionals more fairly. The field gradients weren't tested in that way. Quadrupole couplings of B, Zn, Ga, Ge and In may be somewhat off. Searching 61 defects again, with three times the random moves, found a lower state at 7 of their 183 stable charges (4%).", "definitions": "Couplings are for H = S·A·I, with the state's whole spin S, and include the sign of the isotope's magnetic moment. The isotropic part a is the contact term. The axial part b is half of the dipolar principal value of largest size, so an axial tensor has a + 2b along its axis and a − b across it. At g = 2, 28.0 MHz splits a line by 1 mT. Vzz is the electric field gradient's principal value of largest size, and η is |Vxx − Vyy|/|Vzz|. In the methods other than HSE06, b and Vzz are from the principal values whose axes lie nearest to HSE06's. An atom's spin is the net spin, in electrons, of all the space that is nearer to it than to any other atom, so a vacancy's is shared among its neighbours. The parts by angular momentum are those within its PAW sphere, which misses much of a diffuse orbital and can take in some of a neighbour's. Places are in Å from the defect's middle. They and the axes are in the Cartesian frame of the primitive cell below. A small v is a vacancy.", "structure_in_HSE06": {"in_words": "One Ge lies on a 4-fold site of Ga, with 4 N at 1.79 to 1.91 Å. A 4-fold site of Ga is empty, 3.16 Å from the Ge.", "atoms_as_element_x_y_z_spin": ["Ge 1.58 -0.01 -0.01 0.00", "N 0.19 -0.96 -0.64 0.02", "N 1.61 1.78 -0.60 0.00", "N 1.61 0.01 1.89 0.00", "N 3.18 -0.87 -0.60 0.00", "N -1.61 1.94 -0.63 0.09", "N -3.39 -1.02 -0.71 0.85", "N -1.59 0.02 2.23 0.84"]}, "spin_on_all_atoms_by_element": {"HSE06": {"Ga": -0.03, "Ge": 0.0, "N": 2.03}, "DD-PBE0": {"Ga": -0.02, "Ge": 0.0, "N": 2.02}, "r²SCAN": {"Ga": -0.04, "Ge": 0.0, "N": 2.04}, "PBEsol": {"Ga": 0.01, "Ge": 0.0, "N": 1.99}, "PBEsol on the mesh": {"Ga": 0.01, "Ge": 0.0, "N": 1.99}}, "isotopes": {"⁷³Ge": {"I": "9/2", "γ/2π_MHz/T": -1.49, "Q_barn": -0.19, "natural_abundance_percent": 7.73, "tests_on_radicals": {"with s-like spin": {"all_electron_a_in_HSE06_MHz": -209, "VASP's_error_percent": {"HSE06": -3, "r²SCAN": -4, "PBEsol": 0}}, "with pure p spin": {"all_electron_a_in_HSE06_MHz": -60.2, "VASP's_error_percent": {"HSE06": -12, "r²SCAN": -18, "PBEsol": 1}}, "VASP's_error_in_b_in_HSE06_percent": -1}}, "¹⁴N": {"I": "1", "γ/2π_MHz/T": 3.078, "Q_barn": 0.02044, "natural_abundance_percent": 99.632, "tests_on_radicals": {"with s-like spin": {"all_electron_a_in_HSE06_MHz": 127, "VASP's_error_percent": {"HSE06": 2, "r²SCAN": 13, "PBEsol": 5}}, "with pure p spin": {"all_electron_a_in_HSE06_MHz": 26.2, "VASP's_error_percent": {"HSE06": 6, "r²SCAN": 67, "PBEsol": 22}}, "VASP's_error_in_b_in_HSE06_percent": 3}}, "⁶⁹Ga": {"I": "3/2", "γ/2π_MHz/T": 10.248, "Q_barn": 0.171, "natural_abundance_percent": 60.108, "tests_on_radicals": {"with s-like spin": {"all_electron_a_in_HSE06_MHz": 1783, "VASP's_error_percent": {"HSE06": -1, "r²SCAN": -3, "PBEsol": 0}}, "with pure p spin": {"all_electron_a_in_HSE06_MHz": -310, "VASP's_error_percent": {"HSE06": 22, "r²SCAN": 31, "PBEsol": 5}}, "VASP's_error_in_b_in_HSE06_percent": -2}}}, "about_the_shells": "No symmetry was imposed on the runs. The approximate point group has those of the crystal's operations that keep the nearby atoms within 0.07 Å (0.2 Å in a flexible network, if its bonds match), and the main spins and their couplings within 15%, in HSE06 or on a mesh if one was run. Spins and tensors are averaged over it, since the supercell and its k-point often have less symmetry than the defect. Where they split like nuclei by more than that, the group found is too low. A shell is the nuclei of one element that lie about as far from the defect's middle and whose principal values match within about 5% of the largest, by symmetry or by chance. Its values are their mean, and its place, neighbours and axis are those of one of them. Only the defect's own atoms, those with the most spin and the most strongly coupled are given, and none that lies nearly as close to the defect's image in the next cell. The values are for one frozen structure, whose spin can be gathered on fewer atoms than ESR finds. A real centre that hops or tunnels between like distortions shows their average, and one on another of the host's sites may differ.", "approximate_point_group": "C1", "shells": [{"nucleus": "⁷³Ge", "count": 1, "role": "the defect's own", "place_Å": "1.58 -0.01 -0.01", "from_the_nearest_atom_with_the_most_spin_Å": 5.12, "neighbours": "4 N at 1.79 to 1.91 Å", "spin_on_each_atom": {"HSE06": 0.0, "DD-PBE0": 0.0, "r²SCAN": 0.0, "PBEsol": 0.0, "PBEsol on the mesh": 0.0}, "isotropic_a_MHz": {"HSE06": 0.19, "DD-PBE0": 0.17, "r²SCAN": 0.21, "PBEsol": 0.13, "PBEsol on the mesh": 0.18}, "axial_b_MHz": {"HSE06": -0.02, "DD-PBE0": -0.02, "r²SCAN": -0.02, "PBEsol": -0.02, "PBEsol on the mesh": -0.02}, "principal_values_in_HSE06_MHz": [0.22, 0.19, 0.14], "quadrupole_coupling_eQVzz/h_MHz": {"HSE06": 37.7, "DD-PBE0": 37.0, "r²SCAN": 35.7, "PBEsol": 34.6, "PBEsol on the mesh": 34.6}, "η_in_HSE06": 0.19}, {"nucleus": "¹⁴N", "count": 1, "role": "the one with the most spin in HSE06", "place_Å": "-3.39 -1.02 -0.71", "neighbours": "3 Ga at 1.92 to 1.93 Å", "spin_on_each_atom": {"HSE06": 0.85, "DD-PBE0": 0.817, "r²SCAN": 0.792, "PBEsol": 0.657, "PBEsol on the mesh": 0.662}, "spin_in_its_sphere_in_HSE06": {"s": 0.024, "p": 0.54}, "isotropic_a_MHz": {"HSE06": 18.3, "DD-PBE0": 16.7, "r²SCAN": 29.6, "PBEsol": 11.8, "PBEsol on the mesh": 12.0}, "core's_part_of_a_in_HSE06_MHz": -19.6, "axial_b_MHz": {"HSE06": 19.3, "DD-PBE0": 18.7, "r²SCAN": 18.3, "PBEsol": 14.8, "PBEsol on the mesh": 14.9}, "principal_values_in_HSE06_MHz": [56.8, -1.03, -0.87], "axis_of_b_in_HSE06": "0.81 0.49 0.31", "quadrupole_coupling_eQVzz/h_MHz": {"HSE06": 4.2, "DD-PBE0": 3.96, "r²SCAN": 3.7, "PBEsol": 2.53, "PBEsol on the mesh": 2.56}, "η_in_HSE06": 0.03}, {"nucleus": "¹⁴N", "count": 1, "place_Å": "-1.59 0.02 2.23", "from_the_nearest_atom_with_the_most_spin_Å": 3.6, "neighbours": "3 Ga at 1.92 to 1.93 Å", "spin_on_each_atom": {"HSE06": 0.835, "DD-PBE0": 0.8, "r²SCAN": 0.774, "PBEsol": 0.642, "PBEsol on the mesh": 0.653}, "spin_in_its_sphere_in_HSE06": {"s": 0.024, "p": 0.536}, "isotropic_a_MHz": {"HSE06": 18.6, "DD-PBE0": 16.9, "r²SCAN": 29.7, "PBEsol": 12.3, "PBEsol on the mesh": 12.5}, "core's_part_of_a_in_HSE06_MHz": -19.5, "axial_b_MHz": {"HSE06": 19.1, "DD-PBE0": 18.4, "r²SCAN": 18.0, "PBEsol": 14.5, "PBEsol on the mesh": 14.8}, "principal_values_in_HSE06_MHz": [56.7, -0.64, -0.41], "axis_of_b_in_HSE06": "0.00 -0.02 1.00", "quadrupole_coupling_eQVzz/h_MHz": {"HSE06": 4.07, "DD-PBE0": 3.8, "r²SCAN": 3.52, "PBEsol": 2.36, "PBEsol on the mesh": 2.46}, "η_in_HSE06": 0.03}, {"nucleus": "⁶⁹Ga", "count": 1, "place_Å": "-3.15 -2.78 0.03", "from_the_nearest_atom_with_the_most_spin_Å": 1.92, "neighbours": "4 N at 1.92 to 1.95 Å", "spin_on_each_atom": {"HSE06": -0.004, "DD-PBE0": -0.003, "r²SCAN": -0.005, "PBEsol": 0.0, "PBEsol on the mesh": 0.0}, "spin_in_its_sphere_in_HSE06": {"s": -0.006, "p": -0.01, "d": 0.01}, "isotropic_a_MHz": {"HSE06": -51.9, "DD-PBE0": -49.5, "r²SCAN": -52.8, "PBEsol": -42.1, "PBEsol on the mesh": -40.8}, "axial_b_MHz": {"HSE06": 0.58, "DD-PBE0": 0.54, "r²SCAN": 0.49, "PBEsol": 0.43, "PBEsol on the mesh": 0.27}, "principal_values_in_HSE06_MHz": [-53.1, -51.9, -50.8], "quadrupole_coupling_eQVzz/h_MHz": {"HSE06": 10.8, "DD-PBE0": 10.7, "r²SCAN": 10.5, "PBEsol": 10.4, "PBEsol on the mesh": 10.4}, "η_in_HSE06": 0.59}, {"nucleus": "⁶⁹Ga", "count": 1, "place_Å": "0.04 -0.94 2.58", "from_the_nearest_atom_with_the_most_spin_Å": 4.76, "neighbours": "4 N at 1.92 to 1.97 Å", "spin_on_each_atom": {"HSE06": -0.005, "DD-PBE0": -0.004, "r²SCAN": -0.006, "PBEsol": -0.001, "PBEsol on the mesh": -0.001}, "spin_in_its_sphere_in_HSE06": {"s": -0.006, "p": -0.011, "d": 0.009}, "isotropic_a_MHz": {"HSE06": -51.8, "DD-PBE0": -49.0, "r²SCAN": -51.7, "PBEsol": -40.9, "PBEsol on the mesh": -40.9}, "axial_b_MHz": {"HSE06": 0.52, "DD-PBE0": 0.47, "r²SCAN": 0.51, "PBEsol": 0.55, "PBEsol on the mesh": 0.53}, "principal_values_in_HSE06_MHz": [-52.6, -52.1, -50.8], "axis_of_b_in_HSE06": "-0.66 0.20 0.73", "quadrupole_coupling_eQVzz/h_MHz": {"HSE06": -13.3, "DD-PBE0": -13.4, "r²SCAN": -13.5, "PBEsol": -14.1, "PBEsol on the mesh": -13.9}, "η_in_HSE06": 0.48}, {"nucleus": "⁶⁹Ga", "count": 1, "place_Å": "-4.80 0.06 0.03", "from_the_nearest_atom_with_the_most_spin_Å": 1.92, "neighbours": "4 N at 1.92 to 1.95 Å", "spin_on_each_atom": {"HSE06": -0.005, "DD-PBE0": -0.004, "r²SCAN": -0.007, "PBEsol": -0.002, "PBEsol on the mesh": -0.002}, "spin_in_its_sphere_in_HSE06": {"s": -0.006, "p": -0.011, "d": 0.009}, "isotropic_a_MHz": {"HSE06": -51.4, "DD-PBE0": -48.9, "r²SCAN": -51.7, "PBEsol": -41.5, "PBEsol on the mesh": -41.2}, "axial_b_MHz": {"HSE06": 0.48, "DD-PBE0": 0.44, "r²SCAN": 0.6, "PBEsol": 0.81, "PBEsol on the mesh": 0.75}, "principal_values_in_HSE06_MHz": [-52.2, -51.5, -50.4], "axis_of_b_in_HSE06": "0.46 0.71 0.53", "quadrupole_coupling_eQVzz/h_MHz": {"HSE06": 11.4, "DD-PBE0": 11.3, "r²SCAN": 11.0, "PBEsol": 10.9, "PBEsol on the mesh": 10.8}, "η_in_HSE06": 0.72}, {"nucleus": "⁶⁹Ga", "count": 1, "place_Å": "-3.16 -0.89 -2.62", "from_the_nearest_atom_with_the_most_spin_Å": 1.93, "neighbours": "4 N at 1.92 to 1.95 Å", "spin_on_each_atom": {"HSE06": -0.003, "DD-PBE0": -0.002, "r²SCAN": -0.004, "PBEsol": 0.001, "PBEsol on the mesh": 0.001}, "spin_in_its_sphere_in_HSE06": {"s": -0.005, "p": -0.011, "d": 0.01}, "isotropic_a_MHz": {"HSE06": -48.1, "DD-PBE0": -45.9, "r²SCAN": -49.2, "PBEsol": -39.4, "PBEsol on the mesh": -39.4}, "axial_b_MHz": {"HSE06": 1.52, "DD-PBE0": 1.52, "r²SCAN": 1.51, "PBEsol": 1.66, "PBEsol on the mesh": 1.63}, "principal_values_in_HSE06_MHz": [-50.4, -48.9, -45.1], "axis_of_b_in_HSE06": "0.73 0.42 -0.53", "quadrupole_coupling_eQVzz/h_MHz": {"HSE06": -12.1, "DD-PBE0": -11.9, "r²SCAN": -11.4, "PBEsol": -11.0, "PBEsol on the mesh": -11.1}, "η_in_HSE06": 0.8}, {"nucleus": "⁶⁹Ga", "count": 1, "place_Å": "-3.22 -0.93 2.61", "from_the_nearest_atom_with_the_most_spin_Å": 3.33, "neighbours": "4 N at 1.93 to 1.96 Å", "spin_on_each_atom": {"HSE06": -0.004, "DD-PBE0": -0.004, "r²SCAN": -0.006, "PBEsol": -0.001, "PBEsol on the mesh": -0.001}, "spin_in_its_sphere_in_HSE06": {"s": -0.006, "p": -0.011, "d": 0.009}, "isotropic_a_MHz": {"HSE06": -49.4, "DD-PBE0": -46.7, "r²SCAN": -49.0, "PBEsol": -38.7, "PBEsol on the mesh": -38.6}, "axial_b_MHz": {"HSE06": 0.59, "DD-PBE0": 0.52, "r²SCAN": 0.6, "PBEsol": 0.69, "PBEsol on the mesh": 0.68}, "principal_values_in_HSE06_MHz": [-50.3, -49.6, -48.2], "axis_of_b_in_HSE06": "0.52 0.25 0.82", "quadrupole_coupling_eQVzz/h_MHz": {"HSE06": 11.5, "DD-PBE0": 11.3, "r²SCAN": 11.0, "PBEsol": 10.8, "PBEsol on the mesh": 10.8}, "η_in_HSE06": 0.09}], "agreement_between_methods": {"about": "Each is against HSE06. The overlap is 1 − Σ|s − s′|/Σ(|s| + |s′|) over all atoms, and is 1 where their spins are the same. The counts and the mean are over the shells above that have a principal value of 5 MHz or more in HSE06, and the mean is of the changes' sizes, in the principal value whose axis lies nearest to that of HSE06's largest.", "DD-PBE0": {"overlap_of_the_atoms'_spins": 0.97, "shells_with_the_same_sign_of_a": "7 of 7", "same_strongest_shell": true, "mean_change_in_the_largest_principal_value_percent": 5}, "r²SCAN": {"overlap_of_the_atoms'_spins": 0.94, "shells_with_the_same_sign_of_a": "7 of 7", "same_strongest_shell": true, "mean_change_in_the_largest_principal_value_percent": 6}, "PBEsol": {"overlap_of_the_atoms'_spins": 0.81, "shells_with_the_same_sign_of_a": "7 of 7", "same_strongest_shell": false, "mean_change_in_the_largest_principal_value_percent": 21}}, "host_crystal": {"space_group": "P6_3mc", "primitive_cell_Å": ["3.1839 0.0000 0.0000", "-1.5920 2.7574 0.0000", "0.0000 0.0000 5.1846"], "supercell_matrix": [[3, -1, 1], [-2, -3, 2], [1, -2, -2]], "nearest_image_Å": 12.6}, "run_times": ["a rough start in PBEsol or PBEsol+U, an HSE06 relaxation, and the couplings in HSE06 and then in the three other methods, and in PBEsol on a mesh, in VASP (155 atoms): 6,219 s on 32 vCPUs (Intel Xeon)."]}